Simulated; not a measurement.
{"step": "HCOOH* → HCOO* + H*", "covered_by": "CO*, 8 in the cell, or 7.8 a nm²", "face": "Ir(111)", "about": "Part of a network of reactions for the thermal atomic layer deposition of Ir on itself. The slab was cut from the crystal at rev-vdW-DF2's lattice (a = 3.859 Å), and is 11.1 Å thick, with its lowest 67% of atoms held. In rev-vdW-DF2's tests of this slab with Cl, CO and an adatom, a finer k-mesh than the energies' moved an energy of adsorption by up to 0.02 eV (1.0%), a wider cell (where the site was the same) by 0.05 eV (2.3%), and more held layers by 0.06 eV (2.9%), where the percentages are of those energies' mean size.", "method": "Plane-wave PAW DFT in our DFT code. rev-vdW-DF2 made the structures and vibrations, from starts that learned potentials proposed, and r²SCAN+rVV10, optB88-vdW and RPBE are single points on those structures. optB88-vdW is close kin to rev-vdW-DF2, so their agreement shows little. RPBE has no dispersion, so it binds large fragments too weakly, to the slab and to each other. A star marks what is adsorbed. Energies are electronic, with no zero-point energy unless they say so. PET-MAD ran with D3 dispersion. The slab is Ir96, with its lowest 64 atoms held, in a cell of 1.03 nm² by 27.5 Å, with a dipole correction. Its k-mesh is 2×2 shifted for structures and 3×3 shifted for energies, which are extrapolated from a Gaussian smearing of 0.2 eV. Each energy had a search for lower electronic states. rev-vdW-DF2's also tested for a magnet, and the other methods have spin only where it found one. In a bond or a structure the slab's atoms are marked (s) and the layer's (l), and z is from the slab's highest atom under the layer alone. Atoms count as bonded within 1.22 times the sum of their covalent radii plus 0.1 Å, and hollows of different stacking aren't told apart. Wavenumbers are with the slab held still, so by the reduced mass the stretch of a bond to one of its atoms is too low, by up to about half where that atom is much the lighter. The layer is held still too, so the stretch of a heavy atom's bond to one of its light atoms can be several times too low. The layer's copies are spectators, and whatever the equation names is added to them. Every structure has that same count, which stay whole on the slab but are arranged anew, and its energy is taken against the layer alone, as its own search arranged it, which needn't be the lowest way. What is added can squeeze the spectators into the rest of a small cell, which can cost more than on a wide face at this coverage. Only a metal atom that is added, bare or in a complex, may bond to spectators, and not if one of its ligands is their like. Any other bond to one counts as another species, and so as another step. Whether such a layer would form, or last at a process's temperature, isn't tested here. Each reactant and product is at its lowest found, in a cell of its own with the whole layer.", "the_layer_alone_in_rev-vdW-DF2": {"copies_by_their_bonds": {"C to 1 Ir": 8}}, "search": "The learned potential PET-MAD began 18 scans and 40 guesses with the bonds half made, tried tops in 64 further arrangements of the spectators, and refined the lowest. DFT tried 3 of its lowest paths, and a lower one may exist. Moves between sites, of the spectators too, are taken to be faster than the step.", "known_errors": ["Against 15 barriers of small molecules on Ru, Rh, Ir and NiAl, derived from measurements (three are those of functionals that match molecular beams, one of them RPBE), the mean absolute error was 0.41 eV (46% of the mean size) in rev-vdW-DF2, 0.50 (55%) in r²SCAN+rVV10, 0.35 (39%) in optB88-vdW and 0.16 (18%) in RPBE. On average rev-vdW-DF2 put the 7 from the gas 0.56 eV (77%) too low, the 5 splittings on the surface 0.29 eV (31%) too low and the 3 recombinations 0.28 eV (22%) too high. In rev-vdW-DF2, 29 differences between them of over 0.2 eV (0.87 on average) were 58% off, and 86% had the right sign. So rev-vdW-DF2 missed our pass mark (0.2 eV and 25%, with differences under 50% off and 85% right in sign). RPBE met it. Trends between faces are barely tested. No measured case had a halogen, a precursor or a large ligand, or was on Mo or a silicide.", "That check is of clean faces. Among spectators only two values were checked, water's binding among O on Ru and CO's barrier to burning among O on Rh (with 0.44 of a layer, against the measured 0.5), and the mean absolute error was 0.18 eV (20% of the mean size) in rev-vdW-DF2, 0.33 (37%) in r²SCAN+rVV10, 0.18 (21%) in optB88-vdW and 0.27 (30%) in RPBE. These are too few for a pass.", "A lower arrangement may exist. A fragment that is no step's reactant has seldom had such a start.", "Of 161 random states and tops on covered faces, a search twice as long from another seed found one lower by over 0.1 eV for 29 (18%), by 1.12 eV at most, and only a higher one for 25. It found one for 1 of the 2 that had none.", "In 14 random cases with no spin in the narrower cells, VASP's r²SCAN+rVV10 gave the saddles' heights over their two ends within 0.008 eV of this program's on average (1.0% of their mean size), and 0.04 eV at worst."], "outcome": "The top is a saddle that was converged on DFT's forces, with a negative curvature along its mode. DFT relaxations from its two sides gave the structures before and after it. Those could stop at 0.05 eV/Å, so either may be a shelf and no true minimum.", "top_above_the_reactants_eV": {"covered": {"rev-vdW-DF2": 0.46, "r²SCAN+rVV10": 0.48, "optB88-vdW": 0.46, "RPBE": 0.51, "range": "0.05 eV, 10% of their mean size (0.02 eV without RPBE)"}, "clean": {"rev-vdW-DF2": 0.39, "r²SCAN+rVV10": 0.41, "optB88-vdW": 0.37, "RPBE": 0.43}}, "top_above_the_free_molecule_eV": {"covered": {"rev-vdW-DF2": -0.05, "r²SCAN+rVV10": -0.31, "optB88-vdW": -0.1, "RPBE": 1.19, "range": "1.50 eV, 364% of their mean size (0.26 eV without RPBE)", "signs": "differ, but only by RPBE's"}, "clean": {"rev-vdW-DF2": -0.35, "r²SCAN+rVV10": -0.55, "optB88-vdW": -0.38, "RPBE": 0.37}}, "top_above_the_products_eV": {"covered": {"rev-vdW-DF2": 0.98, "r²SCAN+rVV10": 1.16, "optB88-vdW": 0.98, "RPBE": 0.8, "range": "0.36 eV, 37% of their mean size (0.18 eV without RPBE)"}, "clean": {"rev-vdW-DF2": 1.01, "r²SCAN+rVV10": 1.2, "optB88-vdW": 1.0, "RPBE": 0.85}}, "reaction_energy_eV": {"covered": {"rev-vdW-DF2": -0.52, "r²SCAN+rVV10": -0.68, "optB88-vdW": -0.52, "RPBE": -0.3, "range": "0.38 eV, 75% of their mean size (0.16 eV without RPBE)", "signs": "agree"}, "clean": {"rev-vdW-DF2": -0.62, "r²SCAN+rVV10": -0.78, "optB88-vdW": -0.63, "RPBE": -0.43}}, "rise_of_the_top_from_the_clean_face_eV": {"rev-vdW-DF2": 0.29, "r²SCAN+rVV10": 0.24, "optB88-vdW": 0.28, "RPBE": 0.82, "range": "0.58 eV, 142% of their mean size (0.05 eV without RPBE)", "signs": "agree"}, "rates": {"about": "By transition-state theory, at kT/h over the highest in free energy of the top and the two sides, with no tunnelling, diffusion or count of equivalent paths. Where two fragments meet, a constant is per site, and is to be multiplied by both coverages. The adsorbate's atoms vibrate harmonically on a rigid slab, with imaginary modes and those under 50 cm⁻¹ raised to that, which understates the entropy of what is loosely bound. They leave out the layer's own vibrations and the entropy of its arrangements.", "°C": [200, 300, 400], "forward": {"rev-vdW-DF2_zero_point_change_to_the_top_eV": -0.17, "rev-vdW-DF2_prefactor_over_the_top_at_300_°C_per_s": "4.6e+12", "log10_rate_constant_per_s": {"rev-vdW-DF2": [9.5, 10.1, 10.6], "r²SCAN+rVV10": [9.2, 9.9, 10.3], "optB88-vdW": [9.5, 10.1, 10.5], "RPBE": [9.0, 9.7, 10.2], "range": [0.5, 0.4, 0.4], "range_without_RPBE": [0.3, 0.2, 0.3]}}, "backward": {"rev-vdW-DF2_zero_point_change_to_the_top_eV": -0.11, "rev-vdW-DF2_prefactor_over_the_top_at_300_°C_per_s": "2.8e+13", "log10_rate_constant_per_s": {"rev-vdW-DF2": [4.1, 5.8, 7.0], "r²SCAN+rVV10": [2.1, 4.1, 5.6], "optB88-vdW": [4.1, 5.8, 7.0], "RPBE": [5.9, 7.3, 8.3], "range": [3.8, 3.2, 2.7], "range_without_RPBE": [2.0, 1.7, 1.4]}}, "from_the_gas": {"about": "Of an ideal gas that is trapped at every collision, and then either leaves or takes this step, on 15 sites a nm². It assumes a free way to where the path begins, which may be a ready hole in the layer, so the real chance may be orders of magnitude lower.", "collisions_per_site_and_s_at_10_Pa": [12000.0, 11000.0, 10000.0], "log10_chance_per_collision_if_the_way_in_is_free": {"rev-vdW-DF2": [-2.7, -2.9, -3.0], "r²SCAN+rVV10": [-0.3, -0.7, -1.1], "optB88-vdW": [-2.2, -2.5, -2.7], "RPBE": [-15.9, -13.8, -12.3], "range": [15.6, 13.1, 11.2], "range_without_RPBE": [2.4, 2.2, 1.9]}}}, "in_rev-vdW-DF2": {"apart": {"HCOOH*": "O to 1 Ir", "H*": "H to 1 Ir", "HCOO*": "O to 1 Ir (×2)"}, "along_the_path": {"before": {"eV_against_the_top_on_the_structures_mesh": -0.41, "parting_O4–H5_Å": 1.02, "bonded": "O to 1 Ir"}, "top": {"eV_against_the_top_on_the_structures_mesh": 0.0, "parting_O4–H5_Å": 1.51, "bonded": "O to 1 Ir; H to 1 Ir"}, "after": {"eV_against_the_top_on_the_structures_mesh": -0.88, "parting_O4–H5_Å": 2.66, "bonded": "O to 1 Ir (×2); H to 1 Ir"}}, "at_the_top": {"bonds_to_the_slab_Å": {"O1–Ir(s)": [2.11], "H5–Ir(s)": [1.69]}, "own_bonds_Å": {"O1–C2": 1.28, "C2–H3": 1.11, "C2–O4": 1.25}, "bader_charge_e": -0.31, "bader_charges_e": {"O1": -1.08, "C2": 1.57, "H3": 0.1, "O4": -1.08, "H5": 0.18}, "work_function_eV": {"the_layer_alone": 6.23, "with_it": 6.01}, "wavenumbers_cm-1": "369i 85 138 149 281 297 351 678 818 971 1077 1282 1316 1587 2923", "to_the_nearest_spectators_Å": ["O1–C(l) 2.69", "O1–C(l) 2.81", "H5–C(l) 2.83"], "structure_Å": "O1 0.00 0.00 1.93; C2 -0.76 0.60 2.77; H3 -0.39 0.56 3.81; O4 -1.83 1.20 2.54; H5 -2.40 0.62 1.27; Ir(s) -0.09 -0.05 -0.17; Ir(s) -2.78 -0.06 -0.23; C(l) 2.68 0.08 1.79; C(l) 1.17 -2.55 1.80; C(l) -5.11 0.00 1.80"}}, "notes": ["In RPBE the reactant lies above the free molecule at this structure, so barriers and rates from that state mean little there."], "doubts": ["The barrier to getting through the layer from the gas has no estimate here, and may be what limits this step."], "run_times": ["a search for a fragment's layers with the learned potential PET-MAD (136 atoms): 3,047 s on 16 vCPUs (AMD EPYC).", "anneals by molecular dynamics, and relaxations with a learned potential, and not DFT (112 atoms): 83 s on one shared H100.", "relaxations with a learned potential, and not DFT (112 atoms): 2 s on one shared H100.", "rev-vdW-DF2 relaxation of a slab in our DFT code, 5 runs (112 atoms): 79 to 327 s each on 16 vCPUs (AMD EPYC, Intel Xeon).", "rev-vdW-DF2 single point on a slab in our DFT code, with a search for lower electronic states, 3 runs (112 to 117 atoms): 47 to 565 s each on 16 vCPUs (AMD EPYC).", "a search for a fragment's poses with the learned potential PET-MAD (101 atoms): 772 s on 16 vCPUs (AMD EPYC).", "a search for a step's saddles with the learned potential PET-MAD, 2 runs (101 to 117 atoms): 1,378 to 1,912 s each on 16 vCPUs (AMD EPYC, Intel Xeon).", "a search for a fragment's poses among spectators with the learned potential PET-MAD (117 atoms): 414 s on 16 vCPUs (Intel Xeon).", "rev-vdW-DF2 search for a saddle and its ends in our DFT code, with the learned potential PET-MAD choosing the steps (117 atoms): 979 s on 16 vCPUs (AMD EPYC).", "r²SCAN+rVV10 single point on a slab in our DFT code, with a search for lower electronic states, 2 runs (112 to 117 atoms): 358 to 623 s each on 16 vCPUs (AMD EPYC, Intel Xeon).", "optB88-vdW single point on a slab in our DFT code, with a search for lower electronic states, 2 runs (112 to 117 atoms): 72 to 304 s each on 16 vCPUs (AMD EPYC, Intel Xeon).", "RPBE single point on a slab in our DFT code, with a search for lower electronic states, 2 runs (112 to 117 atoms): 49 to 186 s each on 16 vCPUs (AMD EPYC, Intel Xeon).", "rev-vdW-DF2 force constants of an adsorbate by finite differences in our DFT code (117 atoms): 651 s on 16 vCPUs (AMD EPYC)."]}